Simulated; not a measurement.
{"series": "The twin lamella three spacings thick on (1 1 1) in diamond-cubic crystals", "what_changes": "the crystal", "about": "These values are gathered from the members' own records, and the series may have further members that aren't given here. A pair of members is compared in the methods that have both. The methods disagree on it if two put it in opposite orders, each by more than any stated margin, and it's otherwise too close to tell if one is within that margin. Signs are counted likewise. A percentage is null where the mean size is within the margin. Agreement between methods doesn't show that they're right.", "quantities": [{"quantity": "the fault's energy, in mJ/m²", "methods_and_checks": ["r²SCAN relaxed a member in our DFT code, with plane waves and PAW, and any other functional is a single point on that structure, scaled to its own volume but for HSE06 and TASK. Against measured intrinsic, I2 and single Shockley faults in 20 semiconductors, the median error was 10% (6 mJ/m²) in r²SCAN, 11% in HSE06, 18% in PBEsol and 29% in LDA. r²SCAN missed by a factor of 1.7 to 4.6 in ZnO, where it was low, and in GaN, InN, BeO, ZnS and ZnSe, where it was high. Other stackings' energies weren't checked."], "members": [{"member": "C", "r2SCAN": 245.0, "HSE06": 269.0, "PBEsol": 197.0, "LDA": 216.0, "r2SCAN in VASP": 234.0}, {"member": "Si", "r2SCAN": 38.6, "HSE06": 38.8, "PBEsol": 15.2, "LDA": 15.8}, {"member": "Ge", "r2SCAN": 71.2, "HSE06": 63.5, "PBEsol": 63.3, "LDA": 64.2}], "agreement": {"margin": 2.0, "all methods": {"on_each_member's_sign": {"agree": 3, "disagree": 0}, "on_each_pair's_order": {"agree": 3, "disagree": 0}}, "HSE06 against r2SCAN": {"on_each_member's_sign": {"agree": 3, "disagree": 0}, "on_each_pair's_order": {"agree": 3, "disagree": 0}, "mean_difference": 5.5, "mean_absolute_difference_as_percent_of_the_mean_size": 9.0, "mean_absolute_difference_in_changes_between_members_as_percent_of_their_mean_size": 15.4}, "PBEsol against r2SCAN": {"on_each_member's_sign": {"agree": 3, "disagree": 0}, "on_each_pair's_order": {"agree": 3, "disagree": 0}, "mean_difference": -26.4, "mean_absolute_difference_as_percent_of_the_mean_size": 22.4, "mean_absolute_difference_in_changes_between_members_as_percent_of_their_mean_size": 19.4}, "LDA against r2SCAN": {"on_each_member's_sign": {"agree": 3, "disagree": 0}, "on_each_pair's_order": {"agree": 3, "disagree": 0}, "mean_difference": -19.6, "mean_absolute_difference_as_percent_of_the_mean_size": 16.6, "mean_absolute_difference_in_changes_between_members_as_percent_of_their_mean_size": 10.7}}}, {"quantity": "the narrowing of the gap in the repeated cell, in eV", "methods_and_checks": ["Repeating the fault confines an edge that it doesn't bind, which lessens a narrowing or makes it negative. A lone fault has no such part. r²SCAN relaxed a member in our DFT code, with plane waves and PAW, and any other functional is a single point on that structure, scaled to its own volume but for HSE06 and TASK. Against 12 measured falls of an exciton's energy at stacking faults, HSE06's narrowing had a median error of 23% (0.03 eV). It was within 15% for six of seven faults in 4H-SiC and 78% too large for the (4,1) fault, and 31 to 52% too small in GaN, ZnO and GaAs. Other boundaries' levels weren't checked. Cells half as long again moved five narrowings by 0.02 eV (14%) on average, and more than doubled 3C-SiC's, which is polar."], "members": [{"member": "C", "HSE06": -0.007, "r2SCAN": -0.007, "TASK": -0.008}, {"member": "Si", "HSE06": 0.014, "r2SCAN": 0.014, "TASK": 0.007}, {"member": "Ge", "HSE06": 0.087, "r2SCAN": 0.018, "TASK": 0.07}], "agreement": {"margin": 0.01, "all methods": {"on_each_member's_sign": {"agree": 1, "disagree": 0, "too_close_to_tell": 2}, "on_each_pair's_order": {"agree": 2, "disagree": 0, "too_close_to_tell": 1}}, "r2SCAN against HSE06": {"on_each_member's_sign": {"agree": 2, "disagree": 0, "too_close_to_tell": 1}, "on_each_pair's_order": {"agree": 2, "disagree": 0, "too_close_to_tell": 1}, "mean_difference": -0.023, "mean_absolute_difference_as_percent_of_the_mean_size": 63.9, "mean_absolute_difference_in_changes_between_members_as_percent_of_their_mean_size": 73.4}, "TASK against HSE06": {"on_each_member's_sign": {"agree": 1, "disagree": 0, "too_close_to_tell": 2}, "on_each_pair's_order": {"agree": 3, "disagree": 0}, "mean_difference": -0.00833, "mean_absolute_difference_as_percent_of_the_mean_size": 23.1, "mean_absolute_difference_in_changes_between_members_as_percent_of_their_mean_size": 17.0}}}]}